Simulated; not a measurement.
{"formula": "Cs3La2NpS6", "space_group": "C2/m", "property": "magnetic ordering temperature, exchange couplings and magnons", "method": {"name": "r²SCAN linear response, with a classical Monte Carlo", "program": "The DFT code and UppASD 6.0.2", "known_error": "Our tests had too few crystals with such spins to give its error."}, "notes": ["These values belong to the calculated collinear order, which may well not be the real one, and another order would have others.", "The spins are turned slightly, with all the electrons free to relax, and the energy is mapped on E = −Σ J e·e over pairs of unit vectors, so a positive J favours parallel spins.", "The response is on a k-mesh of 32 points, with 252 empty bands and a smearing of 0.05 eV.", "The Curie–Weiss temperature is much rougher than an ordering temperature, and can have the wrong sign where couplings compete.", "With the same couplings, quantum spins S would have mean-field and Curie–Weiss temperatures (S + 1)/S times as large as these classical ones.", "The remaining notes are on the crystal's structure and ground state.", "A partly filled 5f shell has several states in r²SCAN, and a calculation can end in one that is up to 0.1 eV per atom above the lowest, with another gap and another ranking of the magnetic orders.", "The ground state's moments on neptunium are the spins alone, without the orbital moments that spin–orbit coupling brings. The real moments on neptunium, and their order, may be quite different, or they may vanish.", "r²SCAN puts the filled 5f levels of neptunium too high and the empty ones too low, so the real gap may be much wider than r²SCAN's.", "With spin–orbit coupling a gap in r²SCAN+rVV10 is usually too narrow, so it needn't be nearer the real one than the gap without.", "r²SCAN+rVV10 can choose the wrong magnetic order, or give one to a crystal that really has none."], "caution": "Some of these results are doubtful; see the notes after them.", "values": {"neel_temperature_K": null}, "structure": {"cell": {"a": 7.393, "b": 12.809, "c": 8.403, "beta": 107.02}, "sites": [["Cs", "2a", 0, 0, 0], ["Cs", "4g", 0, 0.3321, 0], ["La", "4h", 0, 0.1661, 0.5], ["Np", "2d", 0, 0.5, 0.5], ["S", "4i", 0.236, 0, 0.689], ["S", "8j", 0.2265, 0.3366, 0.688]], "relaxed_in": "r²SCAN+rVV10", "starting_structure": "a calculated one from the Alexandria database"}, "ground_state": {"method": "r²SCAN+rVV10", "program": "dft", "energy_above_hull_meV_per_atom": 2, "magnetic_order": "antiferromagnetic", "kind_of_order_is_decided_in_this_method": false}, "notes_on_the_results": {"notes": ["Because of the f moments of Np, none of the figures below is given as a value.", "In this calculation it is an insulator. Its spins are Np 3.99 μB, with what they induce around them. Spin–orbit coupling is left out, and the functional describes the f moments of Np badly, so what follows may be far from the truth.", "The chief couplings in meV, each with the first atom's number of such neighbours and how their spins lie: Np–Np −0.18 (6 at 7.39 Å, 67% opposed).", "All of one atom's couplings add up to: Np +0.41 meV. In such a sum each counts as positive where it favours this order. The model fades them out between 7 and 14 Å, and each sum is of the faded ones, though the chief couplings are given whole. Pairs that the crystal's symmetry relates have different couplings in this order, which no Heisenberg model on a rigid lattice would give. The couplings are therefore averaged, and then add up to: Np +0.38 meV. In the model, parallel spins lie 0.72 meV per spin above this order, with the structure held.", "Cooled in UppASD, the model ends in a spiral or canted state, 0.08 meV per spin below this order. That gain is 29.4% of the cooled state's energy. In that state the Np–Np pairs at 7.39 Å that are parallel in this order have a mean cosine of −0.50, and the Np–Np pairs at 7.39 Å that are opposed in this order have a mean cosine of −0.50. That is for the averaged couplings. With those that were calculated, a small turn lowers this order's energy markedly, so a canted state or another order may lie lower.", "In a classical Monte Carlo (UppASD) the cooled state orders at 0.75 K, against 2.1 K in mean field. That state isn't the collinear order that was calculated. Couplings from small turns may not hold so far from the calculated order, so they suggest only that turning some spins would lower it. In one direction its order has next to no stiffness, since its layers or chains are hardly coupled or since couplings cancel, and a lone layer or chain of such spins never quite orders. So the Monte Carlo's figure is only an estimate: the temperature at which the order spreads across the finite sample that was simulated, or across one of its layers. Whether and where the real crystal orders would depend on its anisotropy and on quantum fluctuations, which are left out. The Curie–Weiss temperature is −4.1 K for these classical spins.", "In our tests this response put near neighbours' couplings up to about 4 meV too far in favour of the order that it started from. With couplings as weak as these, that can decide whether the order is stable, and raise its temperature and its magnons' energies and speeds.", "The remaining notes are on the crystal's structure and ground state.", "The magnetic order is undecided, since the orders that were compared may have ended in different structures or states."]}, "run_times": {"this_property": ["r²SCAN single point (24 atoms, 24 k-points, spin-polarised, light settings): 23 s on 16 vCPUs (Intel Xeon).", "r²SCAN single point with exchange couplings (24 atoms, 32 k-points, spin-polarised): 10 min on 32 vCPUs (Intel Xeon).", "UppASD, classical Heisenberg Monte Carlo temperature scan with the model's ground state (2 spins and 30 couplings per cell, supercells of some thousands of spins): 19 s on 16 vCPUs (Intel Xeon).", "Together these used 5.7 vCPU-hours."]}}